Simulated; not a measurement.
{"formula": "YSi2", "space_group": "P6/mmm", "property": "relaxed structure and ground state", "method": {"name": "HSEsol", "program": "dft", "in_general": "The crystal is relaxed with density functional theory in a plane-wave PAW code, using HSEsol, a hybrid of PBEsol with a quarter of exact exchange at short range, with spin. DFT starts from a learned potential's guess (PET-MAD or PET-OMat) where that lies near the starting structure, and from the starting structure too where the guess goes far. A few collinear magnetic orders are tried wherever a moment survives, and the relaxation keeps the starting symmetry unless such an order lowers it. All this is at 0 K, for perfectly ordered crystals, without zero-point energy, spin–orbit coupling, a Hubbard U or long-range dispersion forces. Here r²SCAN relaxes each crystal first and searches its magnetic orders. HSEsol then relaxes it again on a coarser k-mesh, and its energy is corrected to the usual mesh by the change that r²SCAN shows between the two. In HSE06, where we tested it, that leaves an error of about 2 meV per atom in an insulator, and up to 20 in a metal. Where both functionals give a crystal no moments and a gap of over 0.15 eV, and r²SCAN shows that the coarser mesh displaces its structure, that is corrected in the same way.", "caveats": ["HSEsol keeps HSE06's screening length, which HSE06's authors chose partly by its agreement with 13 solids' measured band gaps.", "The real crystal lacks some of its Si. This is the ideal structure, with none missing."]}, "notes": ["HSEsol began from r²SCAN's result, and ran on a coarser k-mesh. Its energy is corrected to the usual mesh by the change that r²SCAN shows between the two, which in a metal leaves it uncertain by 5 to 20 meV per atom."], "values": {"volume_Å3_per_atom": 18.49, "density_g_per_cm3": 4.34, "formation_energy_eV_per_atom": -0.58, "band_gap_eV": 0.0, "magnetic_order": "none"}, "structure": {"cell": {"a": 4.021, "c": 3.962}, "sites": [["Y", "1a", 0, 0, 0], ["Si", "2d", "1/3", "2/3", 0.5]], "relaxed_in": "HSEsol", "starting_structure": "a calculated one from the Materials Project", "before_relaxation": {"space_group": "P6/mmm", "cell": {"a": 4.075, "c": 3.99}, "sites": [["Y", "1a", 0, 0, 0], ["Si", "2d", "1/3", "2/3", 0.5]]}}, "notes_on_the_results": {"notes": ["Relaxed YSi₂: space group P6/mmm, 3 atoms in the primitive cell, 18.49 Å³ per atom, 4.34 g/cm³", "Neighbours: Y has 12 Si at 3.05 Å. Si has 3 Si at 2.32 Å and 6 Y at 3.05 Å. The shortest Y–Y distance is 3.96 Å.", "Formation energy: −0.580 eV per atom, from hcp Y (space group P6_3/mmc, ferromagnetic in the lowest state that our search found in HSEsol, unlike the real metal) and Si (space group Fd-3m).", "Magnetism: no moments. No lower state with moments came from a search in r²SCAN.", "r²SCAN had relaxed the crystal to 19.10 Å³ per atom.", "Band gap (HSEsol): none, so it is a metal."]}, "run_times": {"this_calculation": ["r²SCAN single point, 13 runs: from 3 s (3 atoms, 9×9×9 k-mesh, spin-polarised, light settings) to 8 s (6 atoms, 450 k-points, spin-polarised, light settings) on 4 vCPUs, summing to 57 s.", "r²SCAN relaxation, 2 runs (3 atoms): 5 s (810 k-points, 4 steps) and 15 s (4,352 k-points, 5 steps) on 4 vCPUs (Intel Xeon 6975P-C).", "HSEsol relaxation (3 atoms, 8×8×8 k-mesh, 5 steps): 46 s on 16 vCPUs (AMD EPYC).", "Together these used 17 vCPU-minutes."]}}